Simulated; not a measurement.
{"formula": "Na6TeO6", "space_group": "R-3", "property": "band gap", "method": {"name": "HSE06, without phonons or spin–orbit coupling, but for the values that name the coupling", "program": "dft", "known_error": "In our tests on 150 semiconductors to which it gave 1 to 4 eV, HSE06 missed the measured gap by 0.3 eV on average, and was up to about 1 eV too narrow in ionic ones."}, "notes": ["The change that spin–orbit coupling makes to the gap is from HSE06 made self-consistent with it.", "Coordinates of k are in the reciprocal axes of the conventional cell."], "structure": {"cell": {"a": 8.933, "c": 7.303}, "sites": [["Na", "18f", 0.047, 0.2621, 0.6677], ["Te", "3a", 0, 0, 0], ["O", "18f", 0.0446, 0.1969, 0.1569]], "relaxed_in": "r²SCAN", "starting_structure": "a calculated one, made by putting other elements into a structure from the Materials Project or the Crystallography Open Database and relaxing it with the learned potential PET-OMat"}, "values": {"band_gap_eV": 3.69, "gap_type": "indirect", "valence_top_at": "zone-boundary point k = (0.5, 0, 0.5)", "conduction_bottom_at": "Γ", "least_direct_gap_eV": 3.82, "least_direct_gap_at": "Γ", "band_gap_with_spin_orbit_eV": 3.69, "least_direct_gap_with_spin_orbit_eV": 3.82}, "ground_state": {"method": "r²SCAN", "program": "dft", "energy_above_hull_meV_per_atom": 0, "band_gap_eV": 2.61, "band_gap_with_spin_orbit_eV": 2.61, "magnetic_order": "none"}, "run_times": {"this_property": ["HSE06 single point with band energies, 2 runs (13 atoms, bands at 1 k-point): 9 s (3×3×3 k-mesh) and 10 s (4×4×4 k-mesh) on 16 vCPUs.", "HSE06+SOC single point with band energies (13 atoms, 3×3×3 k-mesh, bands at 1 k-point): 37 s on 16 vCPUs (Intel Xeon 6975P-C).", "Together these used 15 vCPU-minutes."]}}